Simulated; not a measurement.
{"formula": "Ti3Co2Ga3", "space_group": "P-62m", "property": "magnetic moments under pressure", "method": {"name": "r²SCAN, from cells of slightly less and more volume with the shape and atoms relaxed, at 0 K", "program": "dft", "known_error": "In our tests of r²SCAN on three strongly magnetic metals, the net moment's fall with pressure was within 12% of the measured one in two of them, but three times too small in YFe₂, and in 29 crystals whose d ln m/d ln V was 1 or more, another meta-GGA found no magnetic order in half, and typically differed by a factor of two in the rest."}, "notes": ["The remaining notes are on the crystal's structure and ground state.", "r²SCAN puts the magnetic metals Cr, Fe and Co too low in energy beside many of their compounds, so one that has been made can seem unstable, most of all where that element is among its competing phases.", "r²SCAN can give a metal moments that are too large, or that the real one lacks, and can choose the wrong order."], "values": {"log_moment_slope_with_log_volume": 3.22, "hydrostatic_bulk_modulus_GPa": 143}, "structure": {"cell": {"a": 6.646, "c": 2.973}, "sites": [["Ti", "3f", 0.4192, 0, 0], ["Co", "2d", "1/3", "2/3", 0.5], ["Ga", "3g", 0.7652, 0, 0.5]], "relaxed_in": "r²SCAN", "starting_structure": "a calculated one, made by putting other elements into a structure from the Materials Project or the Crystallography Open Database and relaxing it with the learned potential PET-OMat"}, "ground_state": {"method": "r²SCAN", "program": "dft", "energy_above_hull_meV_per_atom": 42, "magnetic_order": "antiferromagnetic"}, "notes_on_the_results": {"notes": ["With 2% less and more volume (steps of 0.02 in ln V), and the shape and atoms relaxed, in the same magnetic order, the pressure changes by +2.99 and −2.74 GPa, which is a bulk modulus of 143 GPa. Each 1% of volume changes a by 0.30% and c by 0.40%.", "The integral of the spin density's size, which is 0.30 μB per atom, changes by −6.48% when squeezed and by +6.39% when stretched, so d ln m/d ln V is 3.22."]}, "run_times": {"this_property": ["r²SCAN relaxation in a fixed cell, 5 runs (8 atoms, 1,088 k-points, spin-polarised): from 22 s (2 steps) to 37 s (3 steps) on 16 vCPUs (AMD EPYC), summing to 2.5 min."]}}